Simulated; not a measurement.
{"material": "amorphous Ga₂Sn₂O₇ on monolayer WSe₂", "family": "amorphous insulators on monolayer channels", "design": {"channel": "WSe2", "host": "Ga", "guest": "Sn", "share": 0.5, "nitrogen": 0}, "what": "one periodic stack of amorphous Ga₂Sn₂O₇ and monolayer WSe₂, with two interfaces", "formula": "Ga24Sn24W12H8O88Se24", "method": "A stack is periodic, with one perfect trigonal prismatic sheet of 12 formula units between the two faces of a film of the insulator. The film was melted and quenched alone by the learned potential PET-MAD, with every mass set to 25 u, and four hydrogens on each face, which extra anions balance (two H₂O in an oxide). Restraints kept it within 21 Å, the anions apart, and each hydrogen on an anion near its face. That potential, with D3's dispersion, laid the sheet on the film and set the stack's height. Then r²SCAN+rVV10 relaxed its atoms for up to about eight steps at Γ, and r²SCAN at one other k-point lined up the sheet and the film's middle by the potentials at their atoms. The insulator's edges are medians over 6 cells of the glass alone, which PET-MAD quenched and r²SCAN relaxed. They are from PBE0 with 1/ε∞ of exact exchange, in one snapshot of PET-MAD's zero-point and 300 K vibrations. The sheet is cut from the 2H crystal, as r²SCAN+rVV10 relaxes that. Its edges are the free sheet's in HSE06, each moved as spin–orbit coupling moves r²SCAN's. The code is our DFT code, but for the crystal, the spin–orbit shifts and the glass's ε∞, which are VASP's.", "check_against_measurements": {"summary": "This method failed its check, against 20 barriers for holes by photoemission on MoS₂ and WS₂ of one or more layers. A change of insulator was 1.31 eV off (root mean square), where 0.5 was allowed and predicting no change gives 1.28. The values were 1.0 eV off, and the worst, one each of TiO₂ and ZnO, 2.5 eV. Three changes of channel on silica were 0.95 eV off, against 0.57. Six conduction edges by internal photoemission were from 0.4 eV too low to 1.4 eV too high. These figures are from before hydrogen was tethered to the anions in the melt. The channel's gap, which the barrier for electrons subtracts, is unchecked, as are the density, the permittivity and the bonds.", "properties": {}}, "caveats": ["The barriers rest on the dipoles of the film's faces, which the potential and the assumed amount of hydrogen set, and the standard errors leave that out. The potential feels no long-range field, and nothing keeps a film unpolarised. So a stack's barriers are for the film's middle, between faces whose own can differ by 2 eV. An insulator that is grown on a sheet may meet it quite differently, and its screening of the sheet's gap isn't included.", "A stack has a gap if r²SCAN gives it over 0.3 eV at its one k-point. The others are averaged in, and the mean is unsound if they are the majority.", "By our own rule, a cell is partly crystallised if its cations' strongest Bragg peak is over half a perfect crystal's. Glassy ones have 0.15 to 0.4 of it, and some lie between.", "The hybrid's gaps of these glasses can miss those of real films by about 2 eV either way. Silica's is 9.9 eV against a measured 8.9 (Afanas'ev and Stesmans, 2000).", "The quick quench leaves defects in some films, such as molecules of water, or silicon with under four anions."], "this_stack": {"electron_barrier_ev": -2.06, "hole_barrier_ev": 3.673, "r2scan_gap_at_one_k_point_ev": 0.226}, "mean_of_all_stacks": {"electron_barrier_ev": -1.832, "hole_barrier_ev": 3.447, "percent_with_a_gap": 56.25}, "partly_crystallised": false, "strongest_bragg_peak_of_the_cations": 0.187, "closest_pair_across_without_hydrogen": {"atoms": "Se–O", "angstrom": 2.9}, "hydrogens_on_no_anion": 0, "oxygens_with_two_or_more_hydrogens": 1, "quench_ps": 15.9, "structure_from_learned_potential": {"lattice_angstrom": [[11.424, 0.0, 0.0], [-5.712, 9.894, 0.0], [0.0, 0.0, 24.347]], "sites_fractional": [["W", 0.1388, 0.6473, 0.075], ["Se", 0.8057, 0.3142, 0.0063], ["Se", 0.8054, 0.3131, 0.1429], ["W", 0.3032, 0.9789, 0.0737], ["Se", 0.9722, 0.6471, 0.007], ["Se", 0.9717, 0.6474, 0.1433], ["W", 0.1387, 0.1476, 0.0746], ["Se", 0.8049, 0.8137, 0.0075], ["Se", 0.8053, 0.8137, 0.1435], ["W", 0.3047, 0.4806, 0.0754], ["Se", 0.9715, 0.147, 0.0064], ["Se", 0.9726, 0.1478, 0.1435], ["W", 0.471, 0.8127, 0.0754], ["Se", 0.1389, 0.4807, 0.0065], ["Se", 0.138, 0.4809, 0.1436], ["W", 0.4719, 0.315, 0.0743], ["Se", 0.1376, 0.9804, 0.0059], ["Se", 0.1389, 0.9809, 0.1429], ["W", 0.6381, 0.6467, 0.0756], ["Se", 0.3052, 0.3148, 0.0064], ["Se", 0.3057, 0.314, 0.1433], ["W", 0.8062, 0.9809, 0.0755], ["Se", 0.4712, 0.6459, 0.0074], ["Se", 0.4721, 0.6474, 0.1437], ["W", 0.6397, 0.1479, 0.0747], ["Se", 0.3056, 0.8129, 0.0061], ["Se", 0.3048, 0.8144, 0.1431], ["W", 0.8057, 0.4798, 0.0752], ["Se", 0.4726, 0.1482, 0.0064], ["Se", 0.4688, 0.1453, 0.1407], ["W", 0.9724, 0.8145, 0.0749], ["Se", 0.6398, 0.4814, 0.0068], ["Se", 0.6385, 0.4799, 0.1434], ["W", 0.972, 0.3141, 0.0748], ["Se", 0.6387, 0.98, 0.0079], ["Se", 0.6385, 0.9809, 0.1437], ["O", 0.2852, 0.9606, 0.6525], ["Ga", 0.1352, 0.4411, 0.5082], ["O", 0.5426, 0.754, 0.6042], ["O", 0.6147, 0.8057, 0.9029], ["O", 0.8608, 0.966, 0.8655], ["O", 0.5289, 0.2294, 0.801], ["O", 0.8344, 0.771, 0.444], ["O", 0.7975, 0.4895, 0.4828], ["Sn", 0.7593, 0.7536, 0.8556], ["O", 0.2505, 0.3149, 0.3516], ["Sn", 0.0431, 0.0905, 0.8264], ["O", 0.6172, 0.2081, 0.2425], ["O", 0.6867, 0.0265, 0.8013], ["O", 0.5062, 0.4681, 0.6252], ["O", 0.8239, 0.1819, 0.4204], ["Ga", 0.0936, 0.8043, 0.3611], ["Sn", 0.449, 0.3754, 0.3706], ["Sn", 0.3332, 0.0912, 0.8279], ["O", 0.8725, 0.0434, 0.5046], ["O", 0.4542, 0.6177, 0.6983], ["O", 0.607, 0.6431, 0.5173], ["O", 0.5401, 0.0173, 0.5913], ["O", 0.59, 0.9216, 0.4888], ["O", 0.8868, 0.7119, 0.3466], ["Sn", 0.6879, 0.2055, 0.8103], ["O", 0.8031, 0.8499, 0.5702], ["O", 0.5463, 0.482, 0.7523], ["O", 0.352, 0.7665, 0.8587], ["O", 0.7717, 0.5402, 0.5924], ["O", 0.2, 0.5835, 0.4506], ["Sn", 0.8713, 0.8805, 0.3655], ["Sn", 0.6402, 0.7138, 0.7308], ["Ga", 0.1702, 0.1325, 0.3826], ["O", 0.5489, 0.9862, 0.6982], ["O", 0.2963, 0.7345, 0.7261], ["Ga", 0.3718, 0.9246, 0.7047], ["O", 0.866, 0.4479, 0.2588], ["O", 0.1203, 0.0927, 0.4586], ["Sn", 0.6724, 0.6545, 0.5973], ["O", 0.5234, 0.9564, 0.3729], ["Ga", 0.8566, 0.4629, 0.5491], ["O", 0.1355, 0.5262, 0.8086], ["O", 0.86, 0.3693, 0.6222], ["Ga", 0.6202, 0.3223, 0.479], ["O", 0.0176, 0.6842, 0.6582], ["O", 0.3229, 0.7698, 0.5438], ["O", 0.318, 0.5035, 0.5329], ["Sn", 0.5031, 0.4201, 0.8298], ["Ga", 0.4633, 0.6958, 0.8577], ["Ga", 0.413, 0.4311, 0.6977], ["Sn", 0.2228, 0.4689, 0.3883], ["O", 0.0302, 0.9162, 0.6815], ["O", 0.6137, 0.4282, 0.4173], ["Ga", 0.1158, 0.8505, 0.6277], ["Ga", 0.2664, 0.5671, 0.7053], ["O", 0.0942, 0.8231, 0.5498], ["Sn", 0.0398, 0.3749, 0.633], ["O", 0.029, 0.2946, 0.5586], ["O", 0.1108, 0.3293, 0.4492], ["O", 0.0393, 0.7086, 0.4293], ["O", 0.7202, 0.9015, 0.6962], ["O", 0.1295, 0.6885, 0.3163], ["Sn", 0.1264, 0.1148, 0.6982], ["O", 0.8205, 0.7588, 0.775], ["Ga", 0.3675, 0.6518, 0.5791], ["Ga", 0.9724, 0.1541, 0.4496], ["O", 0.3642, 0.1023, 0.5534], ["O", 0.6379, 0.6547, 0.2393], ["Sn", 0.926, 0.7176, 0.7195], ["Ga", 0.436, 0.0703, 0.3912], ["Ga", 0.4514, 0.487, 0.4957], ["O", 0.8155, 0.5007, 0.725], ["O", 0.4906, 0.3554, 0.5205], ["O", 0.664, 0.1168, 0.8926], ["Sn", 0.6955, 0.3654, 0.3021], ["Sn", 0.1794, 0.0125, 0.5167], ["O", 0.3172, 0.2496, 0.6661], ["O", 0.6531, 0.5569, 0.8728], ["O", 0.9234, 0.7637, 0.8912], ["Sn", 0.452, 0.9746, 0.5198], ["O", 0.9848, 0.1109, 0.3748], ["O", 0.0303, 0.1939, 0.6546], ["Sn", 0.1548, 0.7153, 0.4937], ["O", 0.2531, 0.4046, 0.739], ["O", 0.7441, 0.6746, 0.6745], ["Ga", 0.6005, 0.0649, 0.2972], ["Sn", 0.9458, 0.4548, 0.7676], ["O", 0.7775, 0.0859, 0.6172], ["O", 0.7804, 0.1199, 0.298], ["Ga", 0.7909, 0.0628, 0.7362], ["Ga", 0.6088, 0.9238, 0.6401], ["O", 0.103, 0.062, 0.5815], ["O", 0.5373, 0.1294, 0.4584], ["Ga", 0.691, 0.1898, 0.6008], ["O", 0.8032, 0.89, 0.2922], ["O", 0.9614, 0.0802, 0.7525], ["Ga", 0.2102, 0.4133, 0.8138], ["O", 0.4027, 0.0193, 0.8883], ["O", 0.3425, 0.6225, 0.3394], ["Sn", 0.2199, 0.7334, 0.7996], ["O", 0.1311, 0.9945, 0.8638], ["O", 0.8103, 0.2394, 0.741], ["O", 0.0444, 0.5362, 0.5375], ["Ga", 0.6615, 0.019, 0.4236], ["O", 0.8386, 0.4567, 0.3648], ["O", 0.3028, 0.9347, 0.7777], ["Sn", 0.7294, 0.8398, 0.4903], ["O", 0.5825, 0.1909, 0.3446], ["Ga", 0.9027, 0.2147, 0.3498], ["O", 0.2348, 0.5367, 0.6295], ["O", 0.0647, 0.463, 0.7057], ["O", 0.3797, 0.511, 0.8475], ["Ga", 0.7556, 0.4426, 0.6561], ["O", 0.2864, 0.9125, 0.3615], ["O", 0.0437, 0.3935, 0.341], ["O", 0.7287, 0.9, 0.4103], ["O", 0.4617, 0.9108, 0.2662], ["O", 0.2807, 0.9224, 0.4737], ["O", 0.086, 0.2682, 0.8511], ["O", 0.2072, 0.131, 0.7737], ["O", 0.0764, 0.9576, 0.3543], ["O", 0.4062, 0.4887, 0.4236], ["O", 0.3537, 0.1777, 0.3922], ["O", 0.6002, 0.2733, 0.6407], ["O", 0.8332, 0.3843, 0.834], ["O", 0.6025, 0.7486, 0.8061], ["Sn", 0.4439, 0.2719, 0.6], ["Ga", 0.702, 0.9786, 0.8724], ["O", 0.3588, 0.2595, 0.865], ["O", 0.5561, 0.4217, 0.3018], ["Sn", 0.8278, 0.5953, 0.4158], ["O", 0.0256, 0.6717, 0.7827], ["O", 0.7108, 0.2821, 0.5362], ["Sn", 0.3502, 0.7946, 0.327], ["Ga", 0.9873, 0.514, 0.3152], ["Sn", 0.935, 0.0743, 0.5835], ["H", 0.6934, 0.738, 0.2601], ["H", 0.7912, 0.9692, 0.2905], ["H", 0.6058, 0.5801, 0.265], ["H", 0.5243, 0.1832, 0.2357], ["H", 0.5634, 0.0779, 0.8983], ["H", 0.3807, 0.9264, 0.8806], ["H", 0.9145, 0.676, 0.8852], ["H", 0.064, 0.901, 0.8766]]}, "structure_after_r2scan": {"lattice_angstrom": [[11.424, 0.0, 0.0], [-5.712, 9.894, 0.0], [0.0, 0.0, 24.347]], "sites_fractional": [["W", 0.0978, 0.6364, 0.074], ["Se", 0.7645, 0.3046, 0.0047], ["Se", 0.7664, 0.3029, 0.1415], ["W", 0.2629, 0.9685, 0.0735], ["Se", 0.9306, 0.6355, 0.0063], ["Se", 0.9308, 0.6356, 0.1431], ["W", 0.0974, 0.1365, 0.0734], ["Se", 0.766, 0.8016, 0.0062], ["Se", 0.7642, 0.803, 0.1428], ["W", 0.2638, 0.4695, 0.0734], ["Se", 0.9304, 0.1356, 0.0044], ["Se", 0.9307, 0.1365, 0.1419], ["W", 0.4301, 0.8023, 0.0739], ["Se", 0.0983, 0.4708, 0.0046], ["Se", 0.0971, 0.4689, 0.1423], ["W", 0.4309, 0.3043, 0.0739], ["Se", 0.0968, 0.9688, 0.0052], ["Se", 0.0979, 0.9706, 0.1427], ["W", 0.5974, 0.6362, 0.0742], ["Se", 0.2645, 0.3031, 0.0048], ["Se", 0.2634, 0.3031, 0.1423], ["W", 0.7644, 0.9688, 0.0735], ["Se", 0.431, 0.6361, 0.0052], ["Se", 0.4302, 0.636, 0.1426], ["W", 0.5985, 0.1375, 0.0734], ["Se", 0.2636, 0.8026, 0.005], ["Se", 0.2643, 0.8029, 0.1427], ["W", 0.7636, 0.4687, 0.0742], ["Se", 0.4303, 0.1376, 0.0055], ["Se", 0.4297, 0.1358, 0.1411], ["W", 0.9318, 0.8032, 0.0745], ["Se", 0.5974, 0.4696, 0.0054], ["Se", 0.5974, 0.4698, 0.1431], ["W", 0.9316, 0.3036, 0.0728], ["Se", 0.5965, 0.9687, 0.0061], ["Se", 0.5981, 0.9701, 0.1422], ["O", 0.3015, 0.9574, 0.651], ["Ga", 0.1459, 0.4445, 0.5085], ["O", 0.5541, 0.7574, 0.6047], ["O", 0.6291, 0.8101, 0.9033], ["O", 0.8745, 0.9707, 0.8642], ["O", 0.545, 0.2375, 0.8028], ["O", 0.8441, 0.7733, 0.4447], ["O", 0.8061, 0.4926, 0.4833], ["Sn", 0.7728, 0.7576, 0.8567], ["O", 0.2579, 0.3151, 0.352], ["Sn", 0.0574, 0.0952, 0.8271], ["O", 0.6141, 0.2036, 0.2428], ["O", 0.6953, 0.0296, 0.8025], ["O", 0.5176, 0.4716, 0.6253], ["O", 0.8302, 0.1814, 0.4195], ["Ga", 0.1, 0.8045, 0.3605], ["Sn", 0.4566, 0.3764, 0.3708], ["Sn", 0.3477, 0.096, 0.8291], ["O", 0.8837, 0.0462, 0.504], ["O", 0.4662, 0.621, 0.6987], ["O", 0.6163, 0.6457, 0.5174], ["O", 0.5533, 0.02, 0.591], ["O", 0.6009, 0.9231, 0.4887], ["O", 0.893, 0.7131, 0.3468], ["Sn", 0.7033, 0.212, 0.8127], ["O", 0.8146, 0.853, 0.57], ["O", 0.5587, 0.486, 0.7526], ["O", 0.3655, 0.7713, 0.8589], ["O", 0.7826, 0.5432, 0.5925], ["O", 0.211, 0.5863, 0.4511], ["Sn", 0.8795, 0.8829, 0.3645], ["Sn", 0.652, 0.7163, 0.7318], ["Ga", 0.1785, 0.1327, 0.3819], ["O", 0.5655, 0.9954, 0.698], ["O", 0.3124, 0.7395, 0.7273], ["Ga", 0.3873, 0.9286, 0.7058], ["O", 0.8699, 0.439, 0.2594], ["O", 0.1296, 0.0934, 0.4577], ["Sn", 0.684, 0.6575, 0.5974], ["O", 0.525, 0.9516, 0.3749], ["Ga", 0.8672, 0.466, 0.549], ["O", 0.15, 0.5315, 0.8081], ["O", 0.8716, 0.3726, 0.6224], ["Ga", 0.6301, 0.3241, 0.4793], ["O", 0.0272, 0.6866, 0.6575], ["O", 0.3341, 0.7723, 0.5433], ["O", 0.3283, 0.5054, 0.5333], ["Sn", 0.5183, 0.4233, 0.8303], ["Ga", 0.4765, 0.7003, 0.8592], ["Ga", 0.4254, 0.4346, 0.6981], ["Sn", 0.2292, 0.4683, 0.3885], ["O", 0.0481, 0.9221, 0.6815], ["O", 0.6208, 0.4302, 0.4183], ["Ga", 0.1306, 0.8528, 0.6277], ["Ga", 0.2788, 0.5711, 0.7059], ["O", 0.1068, 0.8273, 0.5497], ["Sn", 0.052, 0.3791, 0.6335], ["O", 0.0386, 0.2985, 0.5589], ["O", 0.1184, 0.331, 0.4498], ["O", 0.0475, 0.7097, 0.4294], ["O", 0.7312, 0.9046, 0.6973], ["O", 0.1343, 0.687, 0.3162], ["Sn", 0.1376, 0.1204, 0.6994], ["O", 0.8335, 0.762, 0.7754], ["Ga", 0.3793, 0.6554, 0.579], ["Ga", 0.9793, 0.1569, 0.4484], ["O", 0.3751, 0.1043, 0.5534], ["O", 0.5986, 0.654, 0.2462], ["Sn", 0.9387, 0.7227, 0.7194], ["Ga", 0.4427, 0.0686, 0.3919], ["Ga", 0.4615, 0.489, 0.4957], ["O", 0.829, 0.5055, 0.7248], ["O", 0.5006, 0.3576, 0.521], ["O", 0.6919, 0.1284, 0.8947], ["Sn", 0.6999, 0.3615, 0.3021], ["Sn", 0.1915, 0.0161, 0.5159], ["O", 0.3295, 0.2522, 0.6669], ["O", 0.6692, 0.5604, 0.8723], ["O", 0.9378, 0.7725, 0.8926], ["Sn", 0.4635, 0.9771, 0.5199], ["O", 0.9923, 0.1123, 0.3741], ["O", 0.0447, 0.1994, 0.6541], ["Sn", 0.1655, 0.7181, 0.493], ["O", 0.2647, 0.407, 0.7389], ["O", 0.7563, 0.6792, 0.6745], ["Ga", 0.6034, 0.0642, 0.2949], ["Sn", 0.9593, 0.4607, 0.768], ["O", 0.7905, 0.0896, 0.6174], ["O", 0.7826, 0.1161, 0.2982], ["Ga", 0.8001, 0.0653, 0.7378], ["Ga", 0.6221, 0.9277, 0.6404], ["O", 0.1159, 0.0696, 0.5795], ["O", 0.5466, 0.1319, 0.4589], ["Ga", 0.7029, 0.1931, 0.6011], ["O", 0.8117, 0.8893, 0.2913], ["O", 0.9727, 0.0837, 0.7531], ["Ga", 0.225, 0.4188, 0.8144], ["O", 0.4234, 0.0274, 0.8874], ["O", 0.3468, 0.6225, 0.3407], ["Sn", 0.2338, 0.7392, 0.8005], ["O", 0.1462, 0.9999, 0.8641], ["O", 0.8245, 0.2442, 0.7431], ["O", 0.0544, 0.5401, 0.5373], ["Ga", 0.6687, 0.0181, 0.4223], ["O", 0.845, 0.4592, 0.3646], ["O", 0.3167, 0.9406, 0.7776], ["Sn", 0.7392, 0.8426, 0.4905], ["O", 0.592, 0.1887, 0.3459], ["Ga", 0.9079, 0.2141, 0.3485], ["O", 0.2466, 0.5416, 0.6297], ["O", 0.0773, 0.4674, 0.706], ["O", 0.3952, 0.5162, 0.8468], ["Ga", 0.7674, 0.4461, 0.6564], ["O", 0.2917, 0.913, 0.361], ["O", 0.0498, 0.3928, 0.3417], ["O", 0.7363, 0.8992, 0.4098], ["O", 0.4643, 0.9082, 0.2666], ["O", 0.2927, 0.9246, 0.4729], ["O", 0.0975, 0.2729, 0.8501], ["O", 0.2202, 0.1347, 0.774], ["O", 0.0839, 0.9584, 0.3538], ["O", 0.4135, 0.4891, 0.4239], ["O", 0.3624, 0.1784, 0.3917], ["O", 0.6118, 0.277, 0.6402], ["O", 0.8478, 0.3927, 0.8345], ["O", 0.6155, 0.7522, 0.8068], ["Sn", 0.4542, 0.2745, 0.6005], ["Ga", 0.7174, 0.9833, 0.8734], ["O", 0.3703, 0.2643, 0.8649], ["O", 0.5652, 0.4234, 0.3029], ["Sn", 0.8354, 0.5972, 0.4161], ["O", 0.041, 0.6778, 0.7812], ["O", 0.7231, 0.2842, 0.5359], ["Sn", 0.3554, 0.7937, 0.3274], ["Ga", 0.993, 0.5122, 0.315], ["Sn", 0.9477, 0.0802, 0.5826], ["H", 0.6739, 0.734, 0.2628], ["H", 0.7968, 0.9668, 0.2888], ["H", 0.5924, 0.5771, 0.2658], ["H", 0.523, 0.1801, 0.2325], ["H", 0.595, 0.0929, 0.904], ["H", 0.4011, 0.9338, 0.8808], ["H", 0.9273, 0.6831, 0.8935], ["H", 0.0799, 0.9081, 0.8787]]}, "definitions": "The barrier for holes is the channel's valence edge less the insulator's, and that for electrons is the insulator's conduction edge less the channel's. By our own rule, the glass's valence edge passes over one filled level for every 20 anions, which in oxides usually puts it 0.2 to 0.7 eV under the highest, and with nitrogen can put it further. Its conduction edge passes over up to as many empty levels that are spread over fewer than ten atoms.", "run_times": ["r²SCAN and HSE06 on the channel in our DFT code, 2 runs (3 to 12 atoms): 24 to 45 s each on 16 vCPUs (AMD EPYC, Intel Xeon).", "melt, quench and vibrations of the glass with PET-MAD, 6 runs (121 atoms): 1,995 to 3,324 s each on 4 vCPUs (AMD EPYC).", "r²SCAN relaxation of the glass in our DFT code, 6 runs (121 atoms): 168 to 764 s each on 16 vCPUs (AMD EPYC, Intel Xeon).", "levels of the glass in our DFT code, once with HSE06 and twice with dielectric-dependent PBE0, 6 runs (121 atoms): 390 to 684 s each on 16 vCPUs (AMD EPYC, Intel Xeon).", "melt and quench of the film with PET-MAD, 16 runs (144 atoms): 1,866 to 4,532 s each on 4 vCPUs (AMD EPYC).", "relaxation of the sheet on the film with PET-MAD and D3, 16 runs (180 atoms): 443 to 1,261 s each on 4 vCPUs (AMD EPYC).", "r²SCAN+rVV10 relaxation of the stack in our DFT code, 16 runs (180 atoms): 93 to 167 s each on 16 vCPUs (AMD EPYC, Intel Xeon)."]}